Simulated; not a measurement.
{"formula": "BaLaGaS4", "space_group": "P2_1/m", "property": "band gap", "method": {"name": "HSE06, without phonons or spin–orbit coupling, but for the values that name the coupling", "program": "dft", "known_error": "In our tests on 150 semiconductors to which it gave 1 to 4 eV, HSE06 missed the measured gap by 0.3 eV on average, and was up to about 1 eV too narrow in ionic ones."}, "notes": ["HSE06's band edges were sought on its k-mesh, at points where the ground state's bands lie at or near their edges, and where its own levels pointed to a narrower gap. So a place that symmetry doesn't fix is usually taken from those bands, and is only rough.", "Coordinates of k are in the reciprocal axes of the conventional cell."], "values": {"band_gap_eV": 2.49, "gap_type": "indirect", "valence_top_at": "Γ", "conduction_bottom_at": "zone-boundary point k = (0.5, 0, 0)", "least_direct_gap_eV": 2.75, "least_direct_gap_at": "near k = (0.42, 0, −0.01)", "band_gap_with_spin_orbit_eV": 2.49}, "structure": {"cell": {"a": 6.636, "b": 6.661, "c": 8.529, "beta": 108.08}, "sites": [["Ba", "2e", 0.2369, 0.25, 0.4342], ["La", "2e", 0.2712, 0.25, 0.9452], ["Ga", "2e", 0.723, 0.25, 0.8125], ["S", "2e", 0.9171, 0.25, 0.6379], ["S", "2e", 0.9212, 0.25, 0.0805], ["S", "4f", 0.4923, 0.5087, 0.7655]], "relaxed_in": "r²SCAN+rVV10", "starting_structure": "a calculated one from the Alexandria database"}, "ground_state": {"method": "r²SCAN+rVV10", "program": "dft", "energy_above_hull_meV_per_atom": 4, "band_gap_eV": 1.98, "magnetic_order": "none"}, "notes_on_the_results": {"notes": ["Spin–orbit coupling doesn't change the gap in r²SCAN on this structure, and so is taken not to change HSE06's."]}, "run_times": {"this_property": ["HSE06 single point with band energies (14 atoms, 24 k-points, bands at 3 k-points): 19 s on 16 vCPUs (AMD EPYC).", "r²SCAN single point (14 atoms, 24 k-points): 10 s on 4 vCPUs (AMD EPYC).", "r²SCAN single point (14 atoms, 120 k-points): 11 s on 16 vCPUs (AMD EPYC).", "r²SCAN single point with band energies (14 atoms, 24 k-points, bands at 76 k-points): 10 s on 16 vCPUs (AMD EPYC).", "r²SCAN single point with band energies, 2 runs (14 atoms, 24 k-points): 12 s (bands at 20 k-points) and 13 s (bands at 21 k-points) on 4 vCPUs (AMD EPYC).", "r²SCAN+SOC single point with band energies (14 atoms, 24 k-points, with a search for the band edges over many further k-points): 21 s on 16 vCPUs (AMD EPYC).", "Together these used 19 vCPU-minutes.", "Of these, the runs added for a study of the band edges with spin–orbit coupling (methods run: r²SCAN, r²SCAN+SOC) used 14 vCPU-minutes.", "A calculation may also rest on runs that weren't added for it."]}}